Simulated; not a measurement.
{"formula": "MgPd2Te", "space_group": "P4/mmm", "property": "band gap", "method": {"name": "HSE06, without phonons or spin–orbit coupling, but for the values that name the coupling", "program": "dft", "known_error": "In our tests HSE06 closed several narrow gaps, of up to 0.3 eV, and an optical one of 0.75 eV. A zero can also be false where the real crystal has a lower symmetry."}, "notes": ["The calculation keeps the crystal's symmetry, so it could miss a gap that needs orbitals or charges to order, or atoms to pair."], "values": {"band_gap_eV": 0.0, "band_gap_with_spin_orbit_eV": 0.0}, "structure": {"cell": {"a": 4.278, "c": 3.852}, "sites": [["Mg", "1a", 0, 0, 0], ["Pd", "2e", 0, 0.5, 0.5], ["Te", "1c", 0.5, 0.5, 0]], "relaxed_in": "r²SCAN", "starting_structure": "a calculated one from the Alexandria database"}, "ground_state": {"method": "r²SCAN", "program": "dft", "energy_above_hull_meV_per_atom": 148, "band_gap_eV": 0.0, "band_gap_with_spin_orbit_eV": 0.0, "magnetic_order": "none"}, "notes_on_the_results": {"notes": ["When HSE06 is made self-consistent with spin–orbit coupling, there is still no gap."]}, "run_times": {"this_property": ["HSE06 single point with band energies (4 atoms, 250 k-points, bands at 7 k-points): 12 s on 16 vCPUs (AMD EPYC).", "HSE06 single point (4 atoms, 250 k-points): 9 s on 16 vCPUs (AMD EPYC).", "r²SCAN+SOC single point with band energies (4 atoms, 360 k-points, with a search for the band edges over many further k-points): 7 s on 16 vCPUs (AMD EPYC).", "HSE06+SOC single point with band energies (4 atoms, 250 k-points, bands at 3 k-points): 55 s on 16 vCPUs (AMD EPYC).", "Together these used 22 vCPU-minutes."]}}